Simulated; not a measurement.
{"formula": "Nb3TeI7", "space_group": "P3m1", "property": "point defect", "of": {"defect": "Te vacancy"}, "method": {"name": "r²SCAN+rVV10 supercell at one k-point, searched from several starting structures in PBEsol, corrected for its size, and set against HSE06's band edges", "program": "VASP 6.6.1, with our DFT code for the band edges and the permittivity, our DFT code for the search for higher spins, and pydefect 0.10.1 for the correction", "known_error": "Seven anion vacancies' levels were 0.6 eV from measured ones on average; formation energies were 0.5 eV off for Schottky and Frenkel pairs, nearly all in halides, and a like calculation of neutral oxygen vacancies was 0.8 eV off."}, "notes": ["Charges from +2 to −2 were calculated, in a supercell of 55 atoms whose images lie 10.3 Å apart. There, at one mean-value k-point, away from Γ, VASP relaxed eleven defect structures with PBEsol, and then, with r²SCAN+rVV10, the best at each charge that the defect held. A relaxation stops, often at its first step in the second functional, once it is predicted to gain under 4 meV more in the first or 8 meV in the second, and that gain is counted. One that runs out of steps may have up to 50 meV left. The size correction (after Kumagai and Oba) uses a static permittivity of 7.4 to 11.0 by axis."], "caution": "Some of these results are doubtful; see the notes after them.", "structure": {"cell": {"a": 7.67, "c": 6.949}, "sites": [["Nb", "3d", 0.132, 0.868, 0], ["Te", "1a", 0, 0, 0.2971], ["I", "1b", "1/3", "2/3", 0.7865], ["I", "3d", 0.5012, 0.4988, 0.2229], ["I", "3d", 0.8309, 0.1691, 0.7363]], "relaxed_in": "r²SCAN+rVV10", "starting_structure": "a calculated one from the Materials Project"}, "values": {"host_band_gap_eV": 1.17, "stable_charges": null, "transition_levels": [{"charges": "+1/0", "above_valence_band_eV": null, "below_conduction_band_eV": null}, {"charges": "0/-1", "above_valence_band_eV": 1.07, "below_conduction_band_eV": 0.09}], "formation_energy_with_fermi_level_at_valence_band_top_eV": {"+1": null, "0": 2.47, "-1": 3.54, "-2": 4.88}, "formation_energy_with_fermi_level_in_mid_gap_eV": 2.47, "growth_for_these_energies": {"chemical_potentials_from_elements_at_0_K_eV": {"Te": -1.05}, "in_equilibrium_with": ["elemental Nb", "solid Nb₃Te from the Materials Project"]}, "unpaired_electrons": {"+1": 1, "0": 0, "-1": 1}}, "ground_state": {"method": "r²SCAN+rVV10", "program": "our DFT code", "energy_above_hull_meV_per_atom": 0, "magnetic_order": "none"}, "notes_on_the_results": {"notes": ["Aligned by the mean electrostatic potential, HSE06's valence-band top lies 0.32 eV below r²SCAN+rVV10's, and its conduction-band bottom 0.24 eV above r²SCAN+rVV10's, whose gap is 0.61 eV with the supercell's settings. These values leave out spin–orbit coupling, which narrows the ground state's gap by 0.07 eV. Unless it is said below, a deep level stays put while those edges move, so its depth changes by that edge's shift.", "At a charge of 0, its 3 nearest Nb (at first 2.71 Å away) move about 0.05 Å inwards. At a charge of −1, with one unpaired electron and 73% of the atoms' spin on six Nb, its 3 nearest Nb (at first 2.71 Å away) move about 0.1 Å inwards. At a charge of +1, with one unpaired electron and 73% of the atoms' spin on three Nb, its 3 nearest Nb (at first 2.71 Å away) move by under 0.05 Å on average.", "By these energies the crystal can't form from I₂ at 1000 K and 1 bar (−1.06 eV for I), so the growth that needs the least of that gas is taken, whether or not it is the best.", "Where a closed shell's last filled and first empty orbitals lay close in energy and were at least partly localised, our DFT code relaxed it in r²SCAN+rVV10 both without spin and as a triplet. For the charge of −2, where they lay 0.11 eV apart, the triplet was then relaxed in VASP too, and there it lies 0.53 eV lower than the closed shell once the spread carriers have moved with the band edges (0.04 eV lower before), and so takes its place. No state with opposed spins and no net moment was sought.", "The following capture's numbers are only for information, and aren't settled, since the energy of one of its two charges isn't. At a charge of +1 the defect can capture an electron from the conduction-band bottom, which frees 0.81 eV. The atoms then move, by 2.5 amu^½ Å in mass-weighted distance, and give 0.20 eV to phonons, so the emission peaks at 0.61 eV. Of that relaxation, 0.02 eV is the correction for the cell's size, mostly for the ions' polarisation beyond it. The motion and its forces are only those within the cell. By the forces that set off that motion, the phonons' mean energy is 22 meV. That makes the band 0.16 eV wide at half its height in the cold, and 0.25 eV at 300 K. The classical barrier to capture and the Huang–Rhys factor are too sensitive to the small forces that were left on the initial structure to be given. Any error in HSE06's gap passes into these energies. Stiff modes rule the phonons' mean energy, so a Huang–Rhys factor made from it would be a lower bound. In our tests in GaN, this method's emission peaks were 0.15 to 0.9 eV too low.", "This method gives each carrier all of its band edge's move from r²SCAN to HSE06, or none of it, though a carrier may really take a part. Carriers that several atoms near the defect share are given none, which may leave the calculated state too low at a charge of +1. So the energy at a charge of +1 turns on that, and isn't settled. That leaves the list of stable charges and the level (+1/0) unsettled.", "These numbers aren't settled, and are only for information. The charges that came out stable are +1, 0 and −1. With the Fermi level at the valence-band top, the formation energy came out at 2.11 eV at a charge of +1. Counted from the valence-band top, the runs put the level (+1/0) at 0.36 eV.", "At a charge of −2, where it isn't stable, the last carriers may be the band's own, which only so small a cell holds near the defect. The level (0/−1) lies inside r²SCAN's own conduction band, and would leave the gap if it moved with that edge to HSE06's. The level (0/−1) lies so near the conduction-band bottom that the charge −1 may not be stable.", "The remaining notes are on the crystal's structure and ground state.", "At its size, the gap in r²SCAN+rVV10 is typically 20 to 40% too narrow, by our tests, and can be under half the real one."]}, "run_times": {"this_property": ["Our DFT code, r²SCAN single point, 2 runs (11 atoms): 13 s (36 k-points) and 23 s (150 k-points) on 4 vCPUs (AMD EPYC).", "Our DFT code, r²SCAN single point with band energies (11 atoms, 80 k-points, bands at 51 k-points): 15 s on 16 vCPUs (AMD EPYC).", "Our DFT code, r²SCAN single point with band energies (11 atoms, 80 k-points, bands at 10 k-points): 17 s on 4 vCPUs (AMD EPYC).", "Our DFT code, HSE06 single point (11 atoms, 48 k-points): 76 s on 16 vCPUs (Intel Xeon).", "Our DFT code, r²SCAN single point with band energies (11 atoms, 80 k-points, bands at 4 k-points): 14 s on 4 vCPUs (Intel Xeon).", "Our DFT code, r²SCAN DFPT Γ-point phonons, permittivity and Born charges with their ground state (11 atoms, 150 k-points, further k-points of its own for the field's response): 2.4 min on 16 vCPUs (Intel Xeon).", "pydefect, finite-size charge corrections, 14 runs: 2 s each on 4 vCPUs, summing to 28 s.", "Our DFT code, r²SCAN+rVV10 relaxation of a supercell's atoms, to compare its spins, 2 runs (54 atoms, 1 k-point, 5 steps): 5.3 min and 13 min (spin-polarised) on 4 vCPUs (Intel Xeon).", "Its runs, timed or not, include those on the perfect crystal, and any on an element, but not those behind its hull of competing phases."]}}